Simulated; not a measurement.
{"formula": "Sr5Ga6O14", "space_group": "P2_1/c", "property": "point defect", "of": {"defect": "Sr vacancy", "site": ["Sr", "4e", 0.4083, 0.7477, 0.0026]}, "method": {"name": "r²SCAN supercell at one k-point, searched from several starting structures in PBEsol, corrected for its size, and set against HSE06's band edges", "program": "VASP 6.6.1, with our DFT code for the band edges and the permittivity, and pydefect 0.10.1 for the correction", "known_error": "This sort of defect wasn't checked systematically, but donors' levels deeper than 0.1 eV were 0.4 eV from measured ones on average, and anion vacancies' 0.6 eV; formation energies were 0.5 eV off for Schottky and Frenkel pairs, nearly all in halides, and a like calculation of neutral oxygen vacancies was 0.8 eV off."}, "notes": ["The remaining notes are on the crystal's structure and ground state.", "The measured crystal that matches it was made under high pressure, and may be only metastable at normal pressure.", "The gap in r²SCAN is typically 20 to 30% too narrow, by our tests."], "caution": "Some of these results are doubtful; see the notes after them.", "values": {"stable_charges": null, "transition_levels": null, "formation_energy_with_fermi_level_at_valence_band_top_eV": null, "formation_energy_with_fermi_level_in_mid_gap_eV": null}, "structure": {"cell": {"a": 8.156, "b": 8.191, "c": 10.894, "beta": 92.33}, "sites": [["Sr", "2a", 0, 0, 0], ["Sr", "4e", 0.1593, 0.09, 0.469], ["Sr", "4e", 0.4083, 0.7477, 0.0026], ["Ga", "4e", 0.1043, 0.7287, 0.7394], ["Ga", "4e", 0.2688, 0.0862, 0.753], ["Ga", "4e", 0.3867, 0.0598, 0.2122], ["O", "4e", 0.1015, 0.1816, 0.8377], ["O", "4e", 0.1058, 0.7208, 0.9056], ["O", "4e", 0.1633, 0.5774, 0.1618], ["O", "4e", 0.228, 0.5819, 0.6515], ["O", "4e", 0.3369, 0.2381, 0.6387], ["O", "4e", 0.4133, 0.0586, 0.3771], ["O", "4e", 0.4243, 0.0104, 0.8654]], "relaxed_in": "r²SCAN", "starting_structure": "a measured one from the Crystallography Open Database"}, "ground_state": {"method": "r²SCAN", "program": "our DFT code", "energy_above_hull_meV_per_atom": 4, "magnetic_order": "none"}, "notes_on_the_results": {"notes": ["Charges from +2 to −2 were calculated, in a supercell of 100 atoms whose images lie 11.6 Å apart. There, at one mean-value k-point, away from Γ, VASP relaxed 48 defect structures with PBEsol, and then, with r²SCAN, the best at each charge that the defect held. A relaxation stops, often at its first step in the second functional, once it is predicted to gain under 4 meV more in the first or 8 meV in the second, and that gain is counted. One that runs out of steps may have up to 50 meV left. The size correction (after Kumagai and Oba) uses a static permittivity of 8.2 to 12.2 by axis. Of three sites it is on the one that is lowest at a charge of −2, by 0.05 and 1.20 eV in PBEsol. Its other charges were started only there, and on another site its levels may differ.", "The band edges are HSE06's, by our DFT code, 4.8 eV apart. Aligned by the mean electrostatic potential, HSE06's valence-band top lies 0.77 eV below r²SCAN's, and its conduction-band bottom 0.31 eV above r²SCAN's, whose gap is 3.68 eV with the supercell's settings. Unless it is said below, a deep level stays put while those edges move, so its depth changes by that edge's shift.", "The defect's levels aren't settled, since at a charge of −1 a run didn't finish or didn't settle.", "The study goes on without counting those runs of the defect, so none of the numbers below is settled. As the Fermi level rises through the gap, the defect's charge goes from +1 to −1, then −2. (+1/−1) isn't settled: it comes out 0.17 eV above the valence-band top and 4.59 eV below the conduction-band bottom, but would move towards the trapped hole's level by as much as that one is too deep, divided by its change of charge. The crossing (+1/−2) doesn't depend on that, and lies 0.88 eV above the valence-band top. (−1/−2) lies 2.30 eV above the valence-band top and 2.46 eV below the conduction-band bottom: its hole traps itself on a single O (one with 1 Ga and 2 Sr neighbours). That comes from the closed shell's own orbital, counted from the band edge, which avoids the self-interaction that spreads such a carrier. This level moves with that edge, so HSE06's shift is no part of its depth.", "At a charge of −2, one Sr atom nearby moves 3.1 Å, into the empty site (so that the vacancy is then on that atom's site), and then has 7 O at 2.52 to 2.89 Å. At a charge of +1, with one unpaired electron and 92% of the atoms' spin on two O, one Sr atom nearby moves 3.4 Å, into the empty site (so that the vacancy is then on that atom's site), and then has 8 O at 2.49 to 2.87 Å, and two O have formed a bond of 1.33 Å. At a charge of −1 the defect has the trapped hole. 86% of its orbital is on one O. The O's bond to Ga, of 1.78 Å, lengthens by 0.07 Å, and its 2 bonds to Sr, of 2.39 to 2.57 Å, lengthen by 0.20 Å. The O moves 0.26 Å out of the plane of those three.", "Formation energy, not settled: 1.03 eV with the Fermi level in mid-gap (3.15 eV at the valence-band top and −3.73 eV at the conduction-band bottom), under the conditions of growth that favour the defect most, with a chemical potential, counted from the element at 0 K, of −4.87 eV for Sr, in equilibrium with O₂ gas at 1000 K and 1 bar, solid Sr₂Ga₂O₅ from the Materials Project and solid Sr₃Ga₄O₉ from the Materials Project. Under the conditions that favour it least, it costs 2.67 eV more. Where the energy is below zero, the defect would form until it had moved the Fermi level. These energies put the crystal 4 meV per atom above its competing phases of other formulas, which is within the functional's error, so it is taken as level with them, which narrows the chemical potentials' range or fixes them.", "At a charge of −1 the defect can capture an electron from the conduction-band bottom, which frees 2.46 eV. Its luminescence isn't settled, since its levels aren't, so these numbers are only for information. The atoms then move, by 3.8 amu^½ Å in mass-weighted distance, and give 1.09 eV to phonons, so the emission peaks at 1.37 eV. Of that relaxation, 0.35 eV is the correction for the cell's size, mostly for the ions' polarisation beyond it. The motion and its forces are only those within the cell. By the forces that set off that motion, the phonons' mean energy is 50 meV, and so the Huang–Rhys factor is 22. That makes the band 0.55 eV wide at half its height in the cold, and 0.64 eV at 300 K. The two states' parabolas cross 0.43 eV up, which is the classical barrier to capture without light. Any error in HSE06's gap passes into these energies.", "At a charge of +2 and 0 at least one starting structure didn't settle, or rearranged the whole cell, and is left out. At a charge of 0 or above, the vacancy's holes can bond the anions around it in many ways. So further starting structures brought those anions together, or moved one towards the empty site. The most promising new structures, if any, were also relaxed in r²SCAN, and count where it finds them clearly lower. A still lower one isn't ruled out.", "At a charge of −2 and +1 the vacancy has moved from the site that is named to a neighbouring one, which may be of another kind. Only the nearest neighbours are listed, so longer bonds may be left out."]}, "run_times": {"this_property": ["Our DFT code, r²SCAN single point (50 atoms, 18 k-points): 12 s on 16 vCPUs (AMD EPYC).", "Our DFT code, HSE06 single point with band energies (50 atoms, 8 k-points, bands at 1 k-point): 2.8 min on 32 vCPUs (AMD EPYC).", "Our DFT code, r²SCAN single point with band energies (50 atoms, 36 k-points, bands at 4 k-points): 19 s on 16 vCPUs (AMD EPYC).", "Our DFT code, r²SCAN DFPT Γ-point phonons, permittivity and Born charges with their ground state (50 atoms, 18 k-points, further k-points of its own for the field's response): 5.1 min on 16 vCPUs (AMD EPYC).", "pydefect, finite-size charge corrections, 41 runs: 2 to 5 s each on 4 vCPUs, summing to 1.9 min.", "Its runs, timed or not, include those on the perfect crystal, and any on an element, but not those behind its hull of competing phases."]}}